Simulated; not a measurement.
{"material": "amorphous Ta₀.₉Al₀.₁O₂.₄ on SiGe", "family": "amorphous insulators on silicon, germanium and other cubic channels", "design": {"channel": "SiGe", "host": "Ta", "guest": "Al", "share": 0.1, "nitrogen": 0}, "what": "one periodic stack of amorphous Ta₀.₉Al₀.₁O₂.₄ and SiGe(001), with two interfaces", "formula": "Al3Ta31Ge44O98Si44", "method": "A stack is periodic, with two abrupt interfaces on SiGe(001), and has no native oxide, interlayer, hydrogen or fixed charge. The insulator has just enough extra anions to take the electrons of the faces' cut bonds. The channel is an unstrained, ordered cell of eight atoms, and not a random alloy. The insulator was melted and quenched between the faces by the learned potential PET-MAD, with every mass set to 25 u, under restraints that keep the channel whole, its back bonds free of anions, the anions apart and the film unpolarised. Then r²SCAN relaxed it for up to about eight steps at one k-point, with the channel's inner planes held, and lined up the two sides by the potentials at their atoms. The insulator's edges are medians over 6 cells of the glass alone, which PET-MAD quenched and r²SCAN relaxed. They are from PBE0 with 1/ε∞ of exact exchange, in one snapshot of PET-MAD's zero-point and 300 K vibrations. The channel's edges are HSE06's at r²SCAN's lattice, with the valence edge raised as spin–orbit coupling raises r²SCAN's. The code is our DFT code, but for the channel's lattice and spin–orbit shift and the glass's ε∞, which are VASP's.", "check_against_measurements": {"summary": "This method failed its check, against internal photoemission from one group on 12 channels and photoemission from seven groups on silicon. Between channels, a change in the insulator's conduction edge over the channel's valence edge was 0.68 eV off (root mean square), where 0.5 was allowed and predicting no change gives 0.70. A change of insulator was 0.69 eV off for electrons, against 0.64, and 0.87 for holes, against 0.92. Without silica, both were about twice as far off as predicting no change. Against internal photoemission, the conduction edges of insulators other than silica lay 0.5 eV too low on silicon, on average, and 0.5 eV too high on germanium. Barriers for holes were 0.7 eV too high on average, and Al₂O₃'s and HfO₂'s on silicon 0.9 to 2.3 eV too high. Nine of the alloy channels weren't compared, SiGe among them. The channel's gap, which the barrier for electrons subtracts, is unchecked, as are the density, the permittivity and the bonds.", "properties": {}}, "caveats": ["The potential feels no long-range field, and it sets where the ions near the interface end up, and so the interface's dipole. Melting eight pairs again in r²SCAN moved their mean barriers by up to 0.7 eV, and the standard errors leave that out.", "A stack has a gap if r²SCAN gives it over 0.3 eV at its one k-point. The others are averaged in, and the mean is unsound if they are the majority.", "By our own rule, a cell is partly crystallised if its cations' strongest Bragg peak is over half a perfect crystal's. Glassy ones have 0.15 to 0.4 of it, and some lie between.", "The hybrid's gaps of these glasses can miss those of real films by about 2 eV either way. Silica's is 9.9 eV against a measured 8.9 (Afanas'ev and Stesmans, 2000)."], "this_stack": {"electron_barrier_ev": 0.723, "hole_barrier_ev": 4.141, "r2scan_gap_at_one_k_point_ev": 0.644}, "mean_of_all_stacks": {"electron_barrier_ev": 0.949, "hole_barrier_ev": 3.917, "percent_with_a_gap": 90.0}, "partly_crystallised": false, "strongest_bragg_peak_of_the_cations": 0.222, "mean_atom_of_the_channel_faces": {"bonds_to_insulator_anions": 2.188, "bonds_to_insulator_cations": 0.062, "bonds_along_the_face": 0.0, "share_with_under_four_bonds": 0.0}, "largest_force_left_ev_angstrom": 0.078, "quench_ps": 14.1, "structure_from_learned_potential": {"lattice_angstrom": [[11.106, 0.0, 0.0], [0.0, 11.106, 0.0], [0.0, 0.0, 31.554]], "sites_fractional": [["Si", 0.9747, 0.972, 0.4357], ["Ge", 0.2582, 0.2628, 0.4506], ["Si", 0.9995, 0.5376, 0.4404], ["Ge", 0.2226, 0.7258, 0.4355], ["Si", 0.5209, 0.0625, 0.461], ["Ge", 0.7589, 0.2127, 0.4427], ["Si", 0.4694, 0.4788, 0.4464], ["Ge", 0.7506, 0.7887, 0.4333], ["Si", 0.1082, 0.3775, 0.4035], ["Ge", 0.3854, 0.1182, 0.4027], ["Si", 0.1167, 0.8716, 0.3938], ["Ge", 0.384, 0.621, 0.397], ["Si", 0.6249, 0.3712, 0.4057], ["Ge", 0.883, 0.1154, 0.3903], ["Si", 0.6004, 0.8981, 0.3948], ["Ge", 0.8694, 0.6366, 0.3932], ["Si", 0.0056, 0.2525, 0.3531], ["Ge", 0.2501, 0.002, 0.3546], ["Si", 0.0006, 0.7495, 0.3496], ["Ge", 0.2432, 0.4962, 0.3551], ["Si", 0.505, 0.2504, 0.3561], ["Ge", 0.7416, 0.9974, 0.3501], ["Si", 0.5044, 0.7517, 0.3527], ["Ge", 0.7418, 0.4961, 0.3552], ["Si", 0.1223, 0.125, 0.308], ["Ge", 0.3778, 0.375, 0.308], ["Si", 0.1223, 0.625, 0.308], ["Ge", 0.3778, 0.875, 0.308], ["Si", 0.6223, 0.125, 0.308], ["Ge", 0.8778, 0.375, 0.308], ["Si", 0.6223, 0.625, 0.308], ["Ge", 0.8778, 0.875, 0.308], ["Si", 0.0027, 0.0, 0.264], ["Ge", 0.2472, 0.25, 0.264], ["Si", 0.0027, 0.5, 0.264], ["Ge", 0.2472, 0.75, 0.264], ["Si", 0.5027, 0.0, 0.264], ["Ge", 0.7472, 0.25, 0.264], ["Si", 0.5027, 0.5, 0.264], ["Ge", 0.7472, 0.75, 0.264], ["Si", 0.1223, 0.375, 0.22], ["Ge", 0.3778, 0.125, 0.22], ["Si", 0.1223, 0.875, 0.22], ["Ge", 0.3778, 0.625, 0.22], ["Si", 0.6223, 0.375, 0.22], ["Ge", 0.8778, 0.125, 0.22], ["Si", 0.6223, 0.875, 0.22], ["Ge", 0.8778, 0.625, 0.22], ["Si", 0.0027, 0.25, 0.176], ["Ge", 0.2472, 0.0, 0.176], ["Si", 0.0027, 0.75, 0.176], ["Ge", 0.2472, 0.5, 0.176], ["Si", 0.5027, 0.25, 0.176], ["Ge", 0.7472, 0.0, 0.176], ["Si", 0.5027, 0.75, 0.176], ["Ge", 0.7472, 0.5, 0.176], ["Si", 0.1223, 0.125, 0.132], ["Ge", 0.3778, 0.375, 0.132], ["Si", 0.1223, 0.625, 0.132], ["Ge", 0.3778, 0.875, 0.132], ["Si", 0.6223, 0.125, 0.132], ["Ge", 0.8778, 0.375, 0.132], ["Si", 0.6223, 0.625, 0.132], ["Ge", 0.8778, 0.875, 0.132], ["Si", 0.0007, 0.0021, 0.09], ["Ge", 0.2486, 0.2499, 0.0873], ["Si", 0.0012, 0.4992, 0.0864], ["Ge", 0.2558, 0.7446, 0.0911], ["Si", 0.504, 0.9978, 0.0865], ["Ge", 0.7529, 0.2453, 0.0898], ["Si", 0.5089, 0.4971, 0.0876], ["Ge", 0.7475, 0.7435, 0.0842], ["Si", 0.1211, 0.3711, 0.0436], ["Ge", 0.392, 0.1408, 0.0427], ["Si", 0.127, 0.8742, 0.0517], ["Ge", 0.4024, 0.6429, 0.0472], ["Si", 0.6339, 0.37, 0.0442], ["Ge", 0.9029, 0.146, 0.0468], ["Si", 0.618, 0.8673, 0.0406], ["Ge", 0.8869, 0.6244, 0.0372], ["Si", 0.0246, 0.2925, 0.9824], ["Ge", 0.2519, 0.0052, 0.0083], ["Si", 0.054, 0.7323, 0.004], ["Ge", 0.2534, 0.5179, 0.0116], ["Si", 0.55, 0.2289, 0.9968], ["Ge", 0.7536, 0.0193, 0.0128], ["Si", 0.4783, 0.7909, 0.9855], ["Ge", 0.7792, 0.4606, 0.9942], ["Ta", 0.71, 0.3358, 0.7899], ["O", 0.9857, 0.076, 0.7006], ["Al", 0.5618, 0.0356, 0.8533], ["O", 0.99, 0.8341, 0.7158], ["O", 0.3397, 0.5247, 0.7109], ["O", 0.7549, 0.7387, 0.6899], ["O", 0.481, 0.1732, 0.4925], ["O", 0.9933, 0.1963, 0.8804], ["O", 0.6737, 0.8658, 0.5739], ["O", 0.6363, 0.1135, 0.9916], ["O", 0.829, 0.9727, 0.9661], ["O", 0.4382, 0.5725, 0.6143], ["O", 0.4967, 0.3398, 0.5604], ["Ta", 0.3605, 0.935, 0.9223], ["Ta", 0.0726, 0.7029, 0.6796], ["Al", 0.0873, 0.9691, 0.7222], ["Ta", 0.9316, 0.4257, 0.6409], ["O", 0.0031, 0.9518, 0.5511], ["O", 0.0597, 0.671, 0.5573], ["O", 0.245, 0.0473, 0.95], ["O", 0.5721, 0.2327, 0.7725], ["O", 0.3178, 0.1537, 0.8089], ["Ta", 0.6671, 0.7185, 0.5388], ["O", 0.5607, 0.861, 0.8526], ["Ta", 0.2693, 0.722, 0.8402], ["O", 0.6779, 0.4001, 0.8435], ["O", 0.8542, 0.6118, 0.7428], ["O", 0.2906, 0.2358, 0.5899], ["Ta", 0.8317, 0.1223, 0.8691], ["O", 0.482, 0.7508, 0.5432], ["O", 0.279, 0.5899, 0.8819], ["O", 0.7841, 0.174, 0.8161], ["O", 0.9231, 0.971, 0.8835], ["O", 0.2646, 0.261, 0.5106], ["Ta", 0.6453, 0.7455, 0.8864], ["Ta", 0.7086, 0.5718, 0.7053], ["O", 0.6645, 0.0847, 0.456], ["O", 0.2703, 0.796, 0.4842], ["O", 0.5443, 0.1054, 0.5799], ["O", 0.4605, 0.4074, 0.8867], ["O", 0.5484, 0.6112, 0.6949], ["Ta", 0.2693, 0.4842, 0.762], ["O", 0.1043, 0.0092, 0.7767], ["O", 0.3223, 0.4594, 0.9631], ["O", 0.3693, 0.3961, 0.8005], ["O", 0.7631, 0.6946, 0.8498], ["Ta", 0.9783, 0.4851, 0.755], ["O", 0.0507, 0.8316, 0.6334], ["O", 0.9844, 0.5655, 0.8131], ["O", 0.1682, 0.0394, 0.8719], ["O", 0.7612, 0.2423, 0.9046], ["Ta", 0.9437, 0.7123, 0.8356], ["O", 0.0347, 0.0484, 0.475], ["O", 0.741, 0.034, 0.6472], ["O", 0.2521, 0.8348, 0.5708], ["O", 0.027, 0.8235, 0.9649], ["O", 0.9637, 0.4093, 0.7009], ["O", 0.2666, 0.2575, 0.8849], ["O", 0.131, 0.3917, 0.7643], ["O", 0.8759, 0.4627, 0.5824], ["O", 0.2318, 0.6122, 0.7956], ["O", 0.3255, 0.8825, 0.8161], ["O", 0.8532, 0.2136, 0.49], ["O", 0.8317, 0.6891, 0.5457], ["O", 0.4225, 0.0323, 0.8815], ["O", 0.4391, 0.6633, 0.9624], ["O", 0.287, 0.811, 0.8961], ["O", 0.11, 0.6243, 0.4567], ["O", 0.1484, 0.6292, 0.9899], ["Ta", 0.9518, 0.1103, 0.524], ["Ta", 0.4617, 0.4986, 0.5562], ["O", 0.2269, 0.6752, 0.6608], ["O", 0.6253, 0.5699, 0.561], ["O", 0.9048, 0.5211, 0.4808], ["Ta", 0.8415, 0.1344, 0.6815], ["O", 0.5518, 0.6133, 0.896], ["O", 0.6679, 0.4589, 0.7514], ["O", 0.4252, 0.8301, 0.7431], ["O", 0.7629, 0.4791, 0.6617], ["O", 0.5381, 0.2065, 0.8567], ["O", 0.5163, 0.8604, 0.9378], ["O", 0.8066, 0.0902, 0.5602], ["O", 0.559, 0.002, 0.795], ["O", 0.698, 0.0243, 0.88], ["O", 0.2912, 0.473, 0.5603], ["O", 0.1099, 0.3362, 0.9416], ["O", 0.3619, 0.3832, 0.444], ["Ta", 0.684, 0.0244, 0.5904], ["O", 0.425, 0.8102, 0.6603], ["Ta", 0.5141, 0.8131, 0.7912], ["O", 0.8742, 0.3692, 0.7803], ["O", 0.8905, 0.3508, 0.9803], ["Ta", 0.1738, 0.3461, 0.5654], ["Ta", 0.3716, 0.8635, 0.5241], ["O", 0.0961, 0.6041, 0.7286], ["Ta", 0.4011, 0.6442, 0.6649], ["O", 0.891, 0.8238, 0.794], ["Al", 0.3808, 0.9173, 0.699], ["Ta", 0.401, 0.1846, 0.5467], ["Ta", 0.0878, 0.827, 0.5767], ["Ta", 0.9454, 0.5518, 0.539], ["O", 0.7488, 0.7741, 0.9323], ["O", 0.7411, 0.2038, 0.7224], ["O", 0.0731, 0.4413, 0.5293], ["O", 0.956, 0.7238, 0.8948], ["Ta", 0.6352, 0.3532, 0.9034], ["O", 0.5383, 0.2821, 0.949], ["O", 0.8767, 0.254, 0.6436], ["O", 0.0526, 0.2085, 0.552], ["O", 0.228, 0.9431, 0.702], ["O", 0.4873, 0.9378, 0.4858], ["O", 0.3562, 0.8825, 0.9873], ["O", 0.1108, 0.7794, 0.8339], ["Ta", 0.6109, 0.087, 0.7447], ["Ta", 0.1281, 0.1799, 0.9142], ["O", 0.7518, 0.9755, 0.7322], ["O", 0.3428, 0.0266, 0.5432], ["Ta", 0.8982, 0.8625, 0.928], ["O", 0.0855, 0.3837, 0.6161], ["O", 0.6764, 0.7293, 0.4802], ["Ta", 0.3975, 0.5451, 0.9196], ["O", 0.8696, 0.8844, 0.4558], ["O", 0.4787, 0.5234, 0.4955], ["O", 0.9785, 0.5964, 0.65], ["O", 0.0413, 0.1482, 0.9681], ["O", 0.7032, 0.4625, 0.9414], ["Ta", 0.2217, 0.0173, 0.8175], ["O", 0.4921, 0.0406, 0.7078], ["Ta", 0.815, 0.815, 0.7392], ["O", 0.4376, 0.6849, 0.8185], ["O", 0.6631, 0.7671, 0.7691], ["Ta", 0.3879, 0.2789, 0.8451]]}, "structure_after_r2scan": {"lattice_angstrom": [[11.106, 0.0, 0.0], [0.0, 11.106, 0.0], [0.0, 0.0, 31.554]], "sites_fractional": [["Si", 0.9688, 0.9734, 0.4325], ["Ge", 0.2543, 0.2703, 0.4476], ["Si", 0.9983, 0.5413, 0.4379], ["Ge", 0.2198, 0.7305, 0.433], ["Si", 0.5155, 0.0623, 0.457], ["Ge", 0.7511, 0.2167, 0.4389], ["Si", 0.4686, 0.4816, 0.4433], ["Ge", 0.7479, 0.7891, 0.4297], ["Si", 0.1042, 0.3785, 0.4027], ["Ge", 0.3766, 0.1245, 0.4031], ["Si", 0.1138, 0.8733, 0.3923], ["Ge", 0.3828, 0.6269, 0.3962], ["Si", 0.6229, 0.3742, 0.4042], ["Ge", 0.8766, 0.1179, 0.3883], ["Si", 0.5959, 0.8995, 0.3942], ["Ge", 0.867, 0.6384, 0.3915], ["Si", 0.0041, 0.252, 0.3521], ["Ge", 0.2502, 0.0024, 0.354], ["Si", 0.9997, 0.7498, 0.3482], ["Ge", 0.2425, 0.4971, 0.3549], ["Si", 0.5024, 0.25, 0.3557], ["Ge", 0.7391, 0.9941, 0.3489], ["Si", 0.5049, 0.7525, 0.3514], ["Ge", 0.7416, 0.4955, 0.3537], ["Si", 0.1223, 0.125, 0.308], ["Ge", 0.3778, 0.375, 0.308], ["Si", 0.1223, 0.625, 0.308], ["Ge", 0.3778, 0.875, 0.308], ["Si", 0.6223, 0.125, 0.308], ["Ge", 0.8778, 0.375, 0.308], ["Si", 0.6223, 0.625, 0.308], ["Ge", 0.8778, 0.875, 0.308], ["Si", 0.0027, 0.0, 0.264], ["Ge", 0.2472, 0.25, 0.264], ["Si", 0.0027, 0.5, 0.264], ["Ge", 0.2472, 0.75, 0.264], ["Si", 0.5027, 0.0, 0.264], ["Ge", 0.7472, 0.25, 0.264], ["Si", 0.5027, 0.5, 0.264], ["Ge", 0.7472, 0.75, 0.264], ["Si", 0.1223, 0.375, 0.22], ["Ge", 0.3778, 0.125, 0.22], ["Si", 0.1223, 0.875, 0.22], ["Ge", 0.3778, 0.625, 0.22], ["Si", 0.6223, 0.375, 0.22], ["Ge", 0.8778, 0.125, 0.22], ["Si", 0.6223, 0.875, 0.22], ["Ge", 0.8778, 0.625, 0.22], ["Si", 0.0027, 0.25, 0.176], ["Ge", 0.2472, 0.0, 0.176], ["Si", 0.0027, 0.75, 0.176], ["Ge", 0.2472, 0.5, 0.176], ["Si", 0.5027, 0.25, 0.176], ["Ge", 0.7472, 0.0, 0.176], ["Si", 0.5027, 0.75, 0.176], ["Ge", 0.7472, 0.5, 0.176], ["Si", 0.1223, 0.125, 0.132], ["Ge", 0.3778, 0.375, 0.132], ["Si", 0.1223, 0.625, 0.132], ["Ge", 0.3778, 0.875, 0.132], ["Si", 0.6223, 0.125, 0.132], ["Ge", 0.8778, 0.375, 0.132], ["Si", 0.6223, 0.625, 0.132], ["Ge", 0.8778, 0.875, 0.132], ["Si", 0.9977, 0.0047, 0.0896], ["Ge", 0.2488, 0.2501, 0.0873], ["Si", 0.0006, 0.4992, 0.0866], ["Ge", 0.2541, 0.7464, 0.0911], ["Si", 0.5066, 0.9963, 0.0854], ["Ge", 0.7522, 0.2448, 0.0891], ["Si", 0.5059, 0.5007, 0.0873], ["Ge", 0.7466, 0.7449, 0.0838], ["Si", 0.1231, 0.3742, 0.0436], ["Ge", 0.3891, 0.1373, 0.042], ["Si", 0.1225, 0.8733, 0.0519], ["Ge", 0.3962, 0.6428, 0.0455], ["Si", 0.6294, 0.3704, 0.0444], ["Ge", 0.9002, 0.1454, 0.0442], ["Si", 0.6257, 0.8703, 0.0369], ["Ge", 0.8833, 0.6225, 0.037], ["Si", 0.0177, 0.2798, 0.9883], ["Ge", 0.2542, 0.995, 0.0092], ["Si", 0.0483, 0.7314, 0.0048], ["Ge", 0.2473, 0.5213, 0.0094], ["Si", 0.5454, 0.2281, 0.9978], ["Ge", 0.7574, 0.0228, 0.0054], ["Si", 0.4785, 0.7795, 0.9887], ["Ge", 0.779, 0.4539, 0.9953], ["Ta", 0.7149, 0.3319, 0.7926], ["O", 0.9818, 0.0776, 0.6969], ["Al", 0.5502, 0.0267, 0.8497], ["O", 0.9755, 0.8383, 0.7124], ["O", 0.3337, 0.5388, 0.7149], ["O", 0.747, 0.7282, 0.6876], ["O", 0.4787, 0.1738, 0.4903], ["O", 0.9764, 0.1725, 0.8899], ["O", 0.6557, 0.8734, 0.5652], ["O", 0.6334, 0.1161, 0.9891], ["O", 0.8256, 0.9931, 0.954], ["O", 0.4289, 0.5716, 0.6133], ["O", 0.4902, 0.348, 0.5567], ["Ta", 0.3616, 0.9277, 0.9228], ["Ta", 0.0689, 0.7111, 0.6766], ["Al", 0.0758, 0.9686, 0.7209], ["Ta", 0.9286, 0.4322, 0.6383], ["O", 0.999, 0.9632, 0.549], ["O", 0.0528, 0.6831, 0.5518], ["O", 0.2461, 0.0384, 0.9504], ["O", 0.5876, 0.2237, 0.771], ["O", 0.3068, 0.1438, 0.8109], ["Ta", 0.6579, 0.7195, 0.5344], ["O", 0.5368, 0.8514, 0.8496], ["Ta", 0.2637, 0.7219, 0.8393], ["O", 0.6804, 0.3946, 0.8455], ["O", 0.8436, 0.6093, 0.742], ["O", 0.2857, 0.243, 0.5865], ["Ta", 0.8224, 0.1026, 0.8725], ["O", 0.4678, 0.7409, 0.5386], ["O", 0.2829, 0.5912, 0.881], ["O", 0.7894, 0.1717, 0.8206], ["O", 0.9124, 0.9429, 0.8758], ["O", 0.26, 0.2648, 0.5072], ["Ta", 0.636, 0.7597, 0.8886], ["Ta", 0.7016, 0.5623, 0.7047], ["O", 0.6602, 0.0883, 0.4539], ["O", 0.2592, 0.8075, 0.4819], ["O", 0.5413, 0.1175, 0.5787], ["O", 0.4603, 0.4018, 0.8857], ["O", 0.5433, 0.6022, 0.6923], ["Ta", 0.2706, 0.4864, 0.7659], ["O", 0.0977, 0.0111, 0.7745], ["O", 0.3134, 0.4633, 0.9601], ["O", 0.3633, 0.3863, 0.8028], ["O", 0.7601, 0.7212, 0.8518], ["Ta", 0.9763, 0.4919, 0.7537], ["O", 0.0443, 0.8361, 0.6303], ["O", 0.9696, 0.58, 0.8117], ["O", 0.1565, 0.0374, 0.8718], ["O", 0.7418, 0.2219, 0.9068], ["Ta", 0.9386, 0.726, 0.8362], ["O", 0.0297, 0.0513, 0.4716], ["O", 0.7506, 0.0279, 0.6383], ["O", 0.2462, 0.843, 0.5686], ["O", 0.0159, 0.826, 0.9666], ["O", 0.9597, 0.4186, 0.6994], ["O", 0.2614, 0.2489, 0.8879], ["O", 0.1305, 0.3998, 0.7611], ["O", 0.8729, 0.4733, 0.5812], ["O", 0.2064, 0.6035, 0.8], ["O", 0.321, 0.8783, 0.8141], ["O", 0.8533, 0.2234, 0.4845], ["O", 0.8218, 0.6941, 0.5428], ["O", 0.4163, 0.0273, 0.8812], ["O", 0.45, 0.6557, 0.9607], ["O", 0.2825, 0.8096, 0.8949], ["O", 0.1106, 0.6255, 0.454], ["O", 0.1452, 0.6346, 0.9875], ["Ta", 0.9479, 0.1197, 0.5192], ["Ta", 0.456, 0.5068, 0.553], ["O", 0.2203, 0.6696, 0.6579], ["O", 0.6199, 0.5733, 0.5599], ["O", 0.9021, 0.53, 0.4781], ["Ta", 0.8415, 0.133, 0.6734], ["O", 0.5522, 0.619, 0.8908], ["O", 0.6661, 0.4505, 0.7522], ["O", 0.4192, 0.8289, 0.74], ["O", 0.7579, 0.4749, 0.6601], ["O", 0.5318, 0.1964, 0.8533], ["O", 0.517, 0.8526, 0.937], ["O", 0.7961, 0.0934, 0.5509], ["O", 0.5525, 0.9942, 0.7915], ["O", 0.6853, 0.9984, 0.8765], ["O", 0.2845, 0.4802, 0.5562], ["O", 0.0988, 0.3238, 0.9442], ["O", 0.3588, 0.3894, 0.442], ["Ta", 0.6789, 0.0289, 0.5836], ["O", 0.4177, 0.8082, 0.6581], ["Ta", 0.5054, 0.8047, 0.7884], ["O", 0.8763, 0.3683, 0.7793], ["O", 0.8873, 0.3453, 0.979], ["Ta", 0.1698, 0.352, 0.5624], ["Ta", 0.3661, 0.8655, 0.5215], ["O", 0.0803, 0.6186, 0.7274], ["Ta", 0.3946, 0.6432, 0.664], ["O", 0.8829, 0.8257, 0.7905], ["Al", 0.3693, 0.9144, 0.6968], ["Ta", 0.3993, 0.1889, 0.5436], ["Ta", 0.0821, 0.8367, 0.5736], ["Ta", 0.9409, 0.5606, 0.5361], ["O", 0.7467, 0.7686, 0.9357], ["O", 0.7272, 0.188, 0.7109], ["O", 0.0663, 0.4484, 0.527], ["O", 0.959, 0.7144, 0.8952], ["Ta", 0.631, 0.3455, 0.9052], ["O", 0.5266, 0.2836, 0.9501], ["O", 0.878, 0.2594, 0.6384], ["O", 0.047, 0.2182, 0.5482], ["O", 0.2131, 0.9267, 0.6995], ["O", 0.4826, 0.9388, 0.4838], ["O", 0.3565, 0.8731, 0.9866], ["O", 0.1085, 0.7942, 0.832], ["Ta", 0.6034, 0.0793, 0.7403], ["Ta", 0.1232, 0.1697, 0.9192], ["O", 0.7358, 0.964, 0.7298], ["O", 0.3441, 0.0304, 0.5417], ["Ta", 0.8929, 0.8532, 0.9269], ["O", 0.0825, 0.3907, 0.6138], ["O", 0.6708, 0.7241, 0.476], ["Ta", 0.4006, 0.5421, 0.9183], ["O", 0.8662, 0.8844, 0.4532], ["O", 0.4799, 0.5257, 0.4925], ["O", 0.9756, 0.6025, 0.6476], ["O", 0.0536, 0.1352, 0.9748], ["O", 0.7014, 0.456, 0.9414], ["Ta", 0.2082, 0.0074, 0.8181], ["O", 0.4757, 0.0411, 0.7054], ["Ta", 0.8063, 0.8073, 0.7368], ["O", 0.419, 0.6731, 0.8107], ["O", 0.6528, 0.7542, 0.7668], ["Ta", 0.3798, 0.2682, 0.8471]]}, "definitions": "The barrier for holes is the channel's valence edge less the insulator's, and that for electrons is the insulator's conduction edge less the channel's. By our own rule, the glass's valence edge passes over one filled level for every 20 anions, which in oxides usually puts it 0.2 to 0.7 eV under the highest, and with nitrogen can put it further. Its conduction edge passes over up to as many empty levels that are spread over fewer than ten atoms.", "run_times": ["r²SCAN and HSE06 on the channel's crystal in our DFT code (8 atoms): 40 s on 16 vCPUs (AMD EPYC).", "melt, quench and vibrations of the glass with PET-MAD, 6 runs (102 atoms): 797 to 1,451 s each on 4 vCPUs (AMD EPYC, Intel Xeon).", "r²SCAN relaxation of the glass in our DFT code, 6 runs (102 atoms): 92 to 294 s each on 16 vCPUs (AMD EPYC).", "levels of the glass in our DFT code, once with HSE06 and twice with dielectric-dependent PBE0, 6 runs (102 atoms): 207 to 438 s each on 16 vCPUs (AMD EPYC, Intel Xeon).", "melt and quench of the insulator on the channel with PET-MAD, 10 runs (220 atoms): 564 to 1,310 s each on 16 vCPUs (AMD EPYC, Intel Xeon).", "r²SCAN relaxation of the stack in our DFT code, 10 runs (220 atoms): 150 to 591 s each on 16 vCPUs (AMD EPYC, Intel Xeon)."]}